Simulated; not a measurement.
{"formula": "AsSeS", "space_group": "C2/m", "property": "band gap under pressure", "method": {"name": "r²SCAN+rVV10, from cells of slightly less and more volume with the shape and atoms relaxed, at 0 K", "program": "dft", "known_error": "In our tests of r²SCAN on nine mostly stiff crystals without moments, the gap's dE/d ln V was on average 1.0 eV from the measured one and its dE/dP 7 meV per GPa, though a soft crystal's error per GPa can be many times that."}, "notes": ["Its molecules, chains or layers are only weakly bound to one another, so the modulus, and any slope per GPa, is rough."], "caution": "The crystal's structure or ground state is in some doubt; see the notes after the results.", "values": {"gap_slope_with_pressure_meV_per_GPa": -110, "gap_slope_with_log_volume_eV": 3.09, "least_direct_gap_slope_with_log_volume_eV": 1.55, "hydrostatic_bulk_modulus_GPa": 28.0}, "structure": {"cell": {"a": 10.626, "b": 3.781, "c": 8.668, "beta": 128.7}, "sites": [["As", "4i", 0.2349, 0, 0.1699], ["Se", "4i", 0.4345, 0, 0.1259], ["S", "4i", 0.1203, 0, 0.5642]], "relaxed_in": "r²SCAN+rVV10", "starting_structure": "a calculated one from the Alexandria database"}, "ground_state": {"method": "r²SCAN+rVV10", "program": "dft", "energy_above_hull_meV_per_atom": 110, "band_gap_eV": 0.34, "magnetic_order": "none"}, "notes_on_the_results": {"notes": ["With 1% less and more volume (steps of 0.01 in ln V), and the shape and atoms relaxed, the pressure changes by +0.29 and −0.27 GPa, which is a bulk modulus of 28.0 GPa. Each 1% of volume changes a by 0.53%, b by 0.16% and c by 0.37%, and the angles too.", "The r²SCAN+rVV10 gap changes by −31 meV when squeezed and by +31 meV when stretched, so dE/d ln V is 3.09 eV and dE/dP is −110.1 meV per GPa.", "The least direct gap changes by −15 meV when squeezed and by +16 meV when stretched, so its dE/d ln V is 1.55 eV and its dE/dP is −55.5 meV per GPa.", "The remaining notes are on the crystal's structure and ground state.", "In r²SCAN+rVV10, a gap as narrow as this crystal's is often half the real one, or less."]}, "run_times": {"this_property": ["r²SCAN+rVV10 relaxation in a fixed cell, 9 runs (6 atoms, 300 k-points): from 6 s (1 step) to 17 s (6 steps) on 16 vCPUs (AMD EPYC), summing to 1.7 min.", "r²SCAN+rVV10 single point with band energies, 3 runs (6 atoms, 180 k-points, bands at 68 k-points): 11 to 16 s each on 4 vCPUs, summing to 38 s.", "Together these used 29 vCPU-minutes."]}}